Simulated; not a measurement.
{"formula": "ScRuPdGa", "space_group": "F-43m", "property": "surface energy and work function", "of": {"face": "(1 0 0)", "termination": "half a plane of RuPd, with ScGa at 1.56 Å beneath it as cut"}, "method": {"name": "r²SCAN on a slab", "program": "dft", "known_error": "In our r²SCAN tests, work functions were 0.2 eV too low on average and up to 0.7 (37 faces of 16 crystals), and five elements' mean surface energies within 21% of measurement; compounds' are untested."}, "notes": ["The surface stress is rough: in our test on one face of a metal, it went from 0.8 to 1.9 N/m with the mesh and the thickness.", "The cut leaves half of one plane on each side, and a face that ends in a whole plane can have very different values.", "The cut breaks 20.6 Ru–Pd (3.12 Å), 10.3 Pd–Ga (2.70 Å), 10.3 Ru–Ga (2.70 Å), 10.3 Sc–Ga (3.12 Å), 10.3 Sc–Pd (2.70 Å) and 10.3 Sc–Ru (2.70 Å) bonds per nm², for the two new faces together.", "The slab is bare and stoichiometric. A learned potential (PET-OMat) chose its cut and starting positions, from which r²SCAN relaxed it. A reconstruction may have been missed, and no other thickness was tried."], "structure": {"cell": {"a": 6.231}, "sites": [["Sc", "4a", 0, 0, 0], ["Ru", "4c", 0.25, 0.25, 0.25], ["Pd", "4d", 0.75, 0.75, 0.75], ["Ga", "4b", 0.5, 0.5, 0.5]], "relaxed_in": "r²SCAN", "starting_structure": "a calculated one from the Open Quantum Materials Database", "slab": {"atoms": 40, "thickness_A": 15.6, "surface_cell": {"a": 6.23, "b": 6.23, "gamma": 90.0}}}, "values": {"surface_energy_J_per_m2": 1.96, "work_function_eV": 3.69, "tensile_surface_stress_averaged_over_directions_N_per_m": 2.1, "outer_atoms_move_out_from_slab_middle_A": {"Ru": -0.28, "Pd": -0.23}}, "ground_state": {"method": "r²SCAN", "program": "dft", "energy_above_hull_meV_per_atom": 0, "magnetic_order": "none"}, "notes_on_the_results": {"notes": ["Another cut of this face gives 2.1 J/m², as the mean of its two sides."]}, "run_times": {"this_property": ["The learned potential PET-OMat, first guess at the structure, which DFT may not use (4 atoms): 9 s on 4 vCPUs (AMD EPYC).", "The learned potential PET-OMat, screening and relaxations of candidate slabs, 3 runs (at most 112 atoms): from 25 s (1 face) to 72 s (8 faces) on 16 vCPUs (AMD EPYC), summing to 2.0 min.", "r²SCAN relaxation in a fixed cell, 5 runs (cell with vacuum): from 13 s (16 atoms, 81 k-points, 4 steps) to 56 s (40 atoms, 36 k-points, 5 steps) on 16 vCPUs (AMD EPYC), summing to 3.2 min.", "r²SCAN single point, 6 runs: from 15 s (16 atoms, 169 k-points, cell with vacuum) to 69 s (32 atoms, 104 k-points, cell with vacuum) on 16 vCPUs (AMD EPYC), summing to 4.8 min.", "r²SCAN single point, 4 runs: from 45 s (4 atoms, 3,211 k-points) to 98 s (4 atoms, 3,510 k-points) on 4 vCPUs (AMD EPYC), summing to 4.3 min.", "Together these used 3.0 vCPU-hours.", "These runs were for 5 cuts of its faces together."]}}